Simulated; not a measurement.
{"formula": "CrF3·3H2O", "space_group": "R3m", "property": "Bader charges", "method": {"name": "r²SCAN+U+rVV10 (U = 1 eV on Cr), with Bader's analysis of the density", "program": "our DFT code", "known_error": "In our tests on over 100 crystals, our DFT code's and VASP's mean charges of an element differed by 0.01 e in the median, and by about 0.3 e at most, in perchlorates, where our DFT code's match a calculation with all the electrons."}, "notes": ["A Bader charge is not an oxidation state: in a salt it's usually smaller, and in an alloy it also counts how the atoms share the space.", "Our own script averages the atoms' charges, and gives any maximum of the density on a bond between two like atoms of a non-metal or metalloid to those atoms.", "The remaining notes are on the crystal's structure and ground state.", "In our tests on oxides, the gap in r²SCAN with a U missed measured ones by 0.5 eV on average, and was about as often too wide as too narrow.", "r²SCAN+U+rVV10 can choose the wrong magnetic order, or give one to a crystal that really has none."], "caution": "The crystal's structure or ground state is in some doubt; see the notes after the results.", "structure": {"cell": {"a": 7.209, "c": 7.532}, "sites": [["Cr", "3a", 0, 0, 0], ["O", "9b", 0.1281, 0.8719, 0.1559], ["H", "18c", 0.0601, 0.3452, 0.1657], ["F", "9b", 0.2069, 0.7931, 0.5259]], "relaxed_in": "r²SCAN+U+rVV10 (U = 1 eV on Cr)", "starting_structure": "a guess, made by putting other elements into another crystal's structure, and relaxing or resizing it with learned potentials"}, "values": {"mean_charges_e": {"Cr": 2.03, "O": -1.26, "H": 0.67, "F": -0.75}, "mean_basin_volumes_Å3": {"Cr": 7.5, "O": 16.0, "H": 1.4, "F": 14.9}}, "ground_state": {"method": "r²SCAN+U+rVV10", "program": "our DFT code", "energy_above_hull_meV_per_atom": 0, "magnetic_order": "ferromagnetic", "kind_of_order_is_decided_in_this_method": false}, "notes_on_the_results": {"notes": ["The basins leave out 4% of the cell, where the density is under 0.001 electrons per bohr³.", "The remaining notes are on the crystal's structure and ground state.", "The magnetic order is undecided, since the lowest states are too close to rank with confidence."]}, "run_times": {"this_property": ["Our DFT code, r²SCAN+U+rVV10 single point with Bader charges (13 atoms, 432 k-points, spin-polarised): 16 s on 16 vCPUs (Intel Xeon)."]}}